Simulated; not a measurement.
{"material": "IrSn on β-Ga₂O₃(100)", "family": "contacts to zinc oxide and gallium oxide", "design": {"semiconductor": "beta-Ga2O3", "face": "(100)", "contact": "IrSn"}, "name": "IrSn on β-Ga₂O₃(100)", "semiconductor": "beta-Ga2O3", "semiconductor_face": "(100)", "contact": "IrSn", "contact_structure": "relaxed from COD 1522618", "contact_space_group": "P6_3/mmc", "spin": "none, so any magnetic order is left out", "terminating_element": null, "segregated_element": null, "method": "Periodic cells of alternating semiconductor and contact, each with two interfaces and its own orientation of the contact, which takes the strain. The learned potential PET-MAD chose each cell's endings and arrangement. The DFT code then relaxed all but the semiconductor's middle in r²SCAN (PAW, 480 eV). A barrier joins r²SCAN's Fermi level to the bulk's HSE06 band edges through the electrostatic potential in that middle. It and the interface energy are means of the cell's two interfaces. The interface energy is against the bulk semiconductor and the strained contact, whose strain energy is the learned potential's, at the chemical potentials given, which are in the middle of any range that is left free, and against the pure element for any added atoms. That with no reservoir has each cell at the potentials that favour it least, of those that the two crystals allow. A relaxation has settled once its forces are under 0.12 eV/Å and the next step promises under 0.03 eV, or once they are under 0.35 eV/Å and two steps have gained under 0.03 eV.", "check_against_measurements": {"summary": "This method failed its comparison with measurements on such contacts. Against published electron barriers of 28 contacts on ZnO and β-Ga₂O₃, it was 0.57 eV off (root mean square), and 0.28 eV too low on average. The difference between two contacts was 0.75 eV off, which is worse than the 0.25 eV of predicting none, as it makes barriers vary with the metal far more than measured ones do. Compounds and interface energies are unchecked. That comparison came before the search was made to favour stoichiometric faces, and a rerun of most of its cases was still worse than predicting none. The calculated gaps of ZnO and β-Ga₂O₃ are only 2.50 and 4.19 eV, against a measured 3.35 (as quoted in Allen's thesis, University of Canterbury, 2008) and 4.88 (as quoted by Mock et al., Physical Review B 96, 245205, 2017), so hole barriers are probably too low. So these values are this method's, and aren't known to be a real contact's.", "properties": {}}, "notes": ["every interface is clean and at 0 K; the search lets the outer 3 to 4 Å of each crystal mix, which for a reactive metal can take up most or all of the contact, as that may be only 11 Å thick", "the search is short and can miss the lowest arrangement, and the barriers have no image lowering or band bending", "the k-mesh is shifted to leave out the zone's centre, so states at a band's very edge aren't sampled; a negative barrier means that the Fermi level lies in the band, and its size is rough", "in choosing the cells, any more or less O than a stoichiometric face has was priced at whichever end of the semiconductor's range of chemical potentials favours it least"], "caution": "Some of these results are doubtful; see the notes after them.", "electron_barrier_eV": 0.63, "hole_barrier_eV": 3.56, "hse06_band_gap_eV": 4.19, "interface_energy_J_per_m2": 1.21, "interface_energy_with_no_reservoir_J_per_m2": 1.46, "values_are": "means over the cells", "cells_without_a_result": 0, "barrier_standard_error_eV": 0.25, "barrier_standard_error_is": "from the difference between a cell's two interfaces", "chemical_potentials_against_the_elements_eV": {"Ga": -2.61, "O": -1.74, "Ir": -0.32, "Sn": -0.32}, "cells": [{"contact_face": "(10-10)", "contact_strains_percent": [3.1, 1.6], "area_angstrom2": 70.6, "formula": "Ga64Ir18O96Sn24", "electron_barrier_eV": 0.86, "hole_barrier_eV": 3.32, "interface_energy_J_per_m2": 1.35, "k_mesh": [6, 2, 1], "largest_force_eV_per_angstrom": 0.019, "relaxation_settled": true, "thickest_mixed_layer_angstrom": 0.0, "contact_atoms": 42, "contact_atoms_over_3.6_angstrom_from_the_semiconductors": 36, "structure_from_the_learned_potential": {"lattice_angstrom": [[0.0, 5.808, 0.0], [-12.153, 0.0, 0.0], [-4.611, 1.163, 38.959]], "species": ["Ir", "Ir", "Ir", "Ir", "Ir", "Ir", "Sn", "Sn", "Sn", "Sn", "Sn", "Sn", "O", "O", "O", "O", "O", "O", "O", "O", "Ga", "Ga", "Ga", "Ga", "Ga", "Ga", "Ga", "Ga", "O", "O", "O", "O", "O", "O", "O", "O", "Ga", "Ga", "Ga", "Ga", "Ga", "Ga", "Ga", "Ga", "O", "O", "O", "O", "O", "O", "O", "O", "O", "O", "O", "O", "O", "O", "O", "O", "Ga", "Ga", "Ga", "Ga", "Ga", "Ga", "Ga", "Ga", "O", "O", "O", "O", "O", "O", "O", "O", "Ga", "Ga", "Ga", "Ga", "Ga", "Ga", "Ga", "Ga", "O", "O", "O", "O", "O", "O", "O", "O", "O", "O", "O", "O", "O", "O", "O", "O", "Ga", "Ga", "Ga", "Ga", "Ga", "Ga", "Ga", "Ga", "O", "O", "O", "O", "O", "O", "O", "O", "Ga", "Ga", "Ga", "Ga", "Ga", "Ga", "Ga", "Ga", "O", "O", "O", "O", "O", "O", "O", "O", "O", "O", "O", "O", "O", "O", "O", "O", "Ga", "Ga", "Ga", "Ga", "Ga", "Ga", "Ga", "Ga", "O", "O", "O", "O", "O", "O", "O", "O", "Ga", "Ga", "Ga", "Ga", "Ga", "Ga", "Ga", "Ga", "O", "O", "O", "O", "O", "O", "O", "O", "Sn", "Sn", "Sn", "Sn", "Sn", "Sn", "Ir", "Ir", "Ir", "Ir", "Ir", "Ir", "Sn", "Sn", "Sn", "Sn", "Sn", "Sn", "Ir", "Ir", "Ir", "Ir", "Ir", "Ir", "Sn", "Sn", "Sn", "Sn", "Sn", "Sn"], "cartesian_positions_angstrom": [[-11.048, 4.532, -15.948], [-7.079, 4.532, -15.965], [-7.086, 1.679, -15.972], [-11.043, 1.68, -15.952], [-2.984, 1.697, -16.093], [-2.984, 4.512, -16.072], [-5.005, 0.208, -15.378], [-0.968, 0.207, -15.361], [-9.06, 0.2, -15.044], [-6.253, 3.102, -13.89], [-11.898, 3.105, -13.88], [-2.998, 3.089, -13.812], [-7.604, 1.684, -11.035], [-10.625, 1.685, -11.039], [-1.516, 1.669, -10.999], [-4.561, 1.67, -10.998], [-7.605, 4.212, -11.018], [-10.627, 4.212, -11.022], [-4.562, 4.216, -10.95], [-1.517, 4.214, -10.949], [-3.041, 2.939, -10.721], [-6.069, 2.941, -10.723], [-0.011, 2.94, -10.726], [-9.115, 2.945, -10.712], [-7.598, 0.049, -10.099], [-10.63, 0.05, -10.101], [-4.559, 0.05, -10.057], [-1.517, 0.05, -10.058], [-9.115, 0.06, -9.05], [-6.093, 0.064, -9.035], [-12.134, 0.064, -9.037], [-3.038, 0.069, -9.018], [-3.039, 2.907, -8.828], [-6.084, 2.911, -8.833], [-12.145, 2.911, -8.835], [-9.115, 2.914, -8.834], [-1.516, 2.947, -7.802], [-4.56, 2.946, -7.8], [-7.597, 2.948, -7.793], [-10.633, 2.948, -7.794], [-6.08, 5.766, -7.06], [-9.115, 5.768, -7.064], [0.003, 5.767, -7.06], [-3.038, 5.763, -7.055], [-1.513, 4.567, -6.975], [-4.562, 4.567, -6.973], [-7.6, 4.568, -6.97], [-10.63, 4.568, -6.97], [-1.514, 1.346, -6.878], [-4.562, 1.345, -6.877], [-10.63, 1.345, -6.878], [-7.6, 1.345, -6.878], [-3.038, 0.157, -5.055], [0.002, 0.158, -5.055], [-9.114, 0.158, -5.055], [-6.078, 0.158, -5.054], [-3.038, 2.77, -4.931], [0.0, 2.77, -4.931], [-9.115, 2.77, -4.931], [-6.076, 2.77, -4.931], [-1.519, 1.561, -4.864], [-10.634, 1.561, -4.864], [-7.596, 1.561, -4.864], [-4.557, 1.561, -4.864], [-3.038, 4.38, -4.054], [0.0, 4.38, -4.054], [-9.115, 4.38, -4.054], [-6.076, 4.38, -4.054], [-1.519, 4.423, -3.02], [-10.634, 4.423, -3.02], [-7.596, 4.423, -3.02], [-4.557, 4.423, -3.02], [-1.519, 1.426, -2.931], [-10.634, 1.426, -2.931], [-7.596, 1.426, -2.931], [-4.557, 1.426, -2.931], [0.0, 1.469, -1.897], [-9.115, 1.469, -1.897], [-6.076, 1.469, -1.897], [-3.038, 1.469, -1.897], [-1.519, 4.288, -1.087], [-10.634, 4.288, -1.087], [-7.596, 4.288, -1.087], [-4.557, 4.288, -1.087], [0.0, 3.079, -1.02], [-9.115, 3.079, -1.02], [-6.076, 3.079, -1.02], [-3.038, 3.079, -1.02], [0.0, 5.69, -0.913], [-9.115, 5.69, -0.913], [-6.076, 5.69, -0.913], [-3.038, 5.69, -0.913], [-1.519, 4.504, 0.913], [-10.634, 4.504, 0.913], [-7.596, 4.504, 0.913], [-4.557, 4.504, 0.913], [-1.519, 1.308, 1.02], [-10.634, 1.308, 1.02], [-7.596, 1.308, 1.02], [-4.557, 1.308, 1.02], [0.0, 0.099, 1.087], [-9.115, 0.099, 1.087], [-6.076, 0.099, 1.087], [-3.038, 0.099, 1.087], [-1.519, 2.918, 1.897], [-10.634, 2.918, 1.897], [-7.596, 2.918, 1.897], [-4.557, 2.918, 1.897], [0.0, 2.961, 2.931], [-9.115, 2.961, 2.931], [-6.076, 2.961, 2.931], [-3.038, 2.961, 2.931], [0.0, 5.772, 3.02], [-9.115, 5.772, 3.02], [-6.076, 5.772, 3.02], [-3.038, 5.772, 3.02], [-10.634, 0.006, 4.054], [-7.596, 0.006, 4.054], [-4.557, 0.006, 4.054], [-1.519, 0.006, 4.054], [0.0, 2.826, 4.864], [-9.115, 2.826, 4.864], [-6.076, 2.826, 4.864], [-3.038, 2.826, 4.864], [-10.634, 1.616, 4.931], [-7.596, 1.616, 4.931], [-4.557, 1.616, 4.931], [-1.519, 1.616, 4.931], [-10.636, 4.229, 5.056], [-7.596, 4.23, 5.056], [-4.556, 4.229, 5.056], [-1.52, 4.228, 5.056], [-3.034, 3.042, 6.879], [-0.004, 3.042, 6.879], [-9.12, 3.042, 6.878], [-6.071, 3.041, 6.878], [-3.036, 5.626, 6.974], [-0.006, 5.626, 6.973], [-9.12, 5.627, 6.976], [-6.072, 5.628, 6.976], [-7.597, 4.432, 7.055], [-4.556, 4.428, 7.06], [-10.639, 4.429, 7.06], [-1.521, 4.427, 7.063], [-3.036, 1.44, 7.795], [-12.154, 1.44, 7.794], [-9.116, 1.442, 7.8], [-6.072, 1.441, 7.801], [-1.518, 1.471, 8.836], [-10.64, 1.472, 8.832], [-4.548, 1.472, 8.835], [-7.594, 1.473, 8.827], [-7.598, 4.321, 9.019], [-10.653, 4.323, 9.036], [-4.542, 4.325, 9.037], [-1.521, 4.326, 9.051], [-9.118, 4.34, 10.06], [-6.077, 4.34, 10.06], [-0.004, 4.34, 10.1], [-3.037, 4.34, 10.101], [-1.519, 1.445, 10.715], [-10.626, 1.445, 10.721], [-4.568, 1.447, 10.725], [-7.597, 1.446, 10.719], [-6.073, 0.173, 10.959], [-9.118, 0.172, 10.958], [-6.076, 2.716, 10.995], [-9.12, 2.712, 10.987], [-3.031, 0.178, 11.019], [-0.007, 0.177, 11.018], [-3.033, 2.705, 11.039], [-0.009, 2.704, 11.037], [-7.59, 1.369, 13.826], [-4.342, 1.367, 13.901], [-10.834, 1.37, 13.917], [-1.512, 4.278, 15.057], [-5.565, 4.274, 15.416], [-9.616, 4.276, 15.456], [-7.586, 2.773, 16.097], [-7.586, 5.774, 16.103], [-3.489, 5.753, 15.977], [-11.698, 5.756, 15.989], [-11.698, 2.793, 15.985], [-3.488, 2.794, 15.973], [-5.505, 1.37, 17.234], [-9.668, 1.371, 17.233], [-1.52, 1.371, 17.214], [-7.586, 4.265, 18.467], [-11.678, 4.266, 18.366], [-3.508, 4.264, 18.353], [-9.652, 5.718, 19.479], [-1.521, 5.72, 19.495], [-5.526, 5.719, 19.483], [-9.652, 2.815, 19.488], [-1.521, 2.813, 19.5], [-5.53, 2.814, 19.491], [-7.59, 1.357, 20.512], [-11.669, 1.361, 20.618], [-3.516, 1.363, 20.636], [-9.673, 4.272, 21.741], [-1.527, 4.273, 21.782], [-5.514, 4.271, 21.743]]}, "structure_relaxed_in_r2scan": {"lattice_angstrom": [[0.0, 5.808, 0.0], [-12.153, 0.0, 0.0], [-4.61, 1.237, 38.966]], "species": ["Ir", "Ir", "Ir", "Ir", "Ir", "Ir", "Sn", "Sn", "Sn", "Sn", "Sn", "Sn", "O", "O", "O", "O", "O", "O", "O", "O", "Ga", "Ga", "Ga", "Ga", "Ga", "Ga", "Ga", "Ga", "O", "O", "O", "O", "O", "O", "O", "O", "Ga", "Ga", "Ga", "Ga", "Ga", "Ga", "Ga", "Ga", "O", "O", "O", "O", "O", "O", "O", "O", "O", "O", "O", "O", "O", "O", "O", "O", "Ga", "Ga", "Ga", "Ga", "Ga", "Ga", "Ga", "Ga", "O", "O", "O", "O", "O", "O", "O", "O", "Ga", "Ga", "Ga", "Ga", "Ga", "Ga", "Ga", "Ga", "O", "O", "O", "O", "O", "O", "O", "O", "O", "O", "O", "O", "O", "O", "O", "O", "Ga", "Ga", "Ga", "Ga", "Ga", "Ga", "Ga", "Ga", "O", "O", "O", "O", "O", "O", "O", "O", "Ga", "Ga", "Ga", "Ga", "Ga", "Ga", "Ga", "Ga", "O", "O", "O", "O", "O", "O", "O", "O", "O", "O", "O", "O", "O", "O", "O", "O", "Ga", "Ga", "Ga", "Ga", "Ga", "Ga", "Ga", "Ga", "O", "O", "O", "O", "O", "O", "O", "O", "Ga", "Ga", "Ga", "Ga", "Ga", "Ga", "Ga", "Ga", "O", "O", "O", "O", "O", "O", "O", "O", "Sn", "Sn", "Sn", "Sn", "Sn", "Sn", "Ir", "Ir", "Ir", "Ir", "Ir", "Ir", "Sn", "Sn", "Sn", "Sn", "Sn", "Sn", "Ir", "Ir", "Ir", "Ir", "Ir", "Ir", "Sn", "Sn", "Sn", "Sn", "Sn", "Sn"], "cartesian_positions_angstrom": [[-11.054, 4.464, -15.974], [-7.05, 4.465, -15.97], [-7.056, 1.626, -15.982], [-11.047, 1.628, -15.986], [-2.974, 1.645, -16.101], [-2.973, 4.443, -16.083], [-4.99, 0.145, -15.33], [-0.958, 0.145, -15.335], [-9.054, 0.141, -15.087], [-6.347, 3.037, -13.878], [-11.818, 3.038, -13.897], [-2.982, 3.031, -13.836], [-7.617, 1.684, -10.983], [-10.618, 1.684, -10.983], [-1.51, 1.673, -10.958], [-4.566, 1.673, -10.958], [-7.618, 4.211, -10.962], [-10.616, 4.21, -10.963], [-4.565, 4.222, -10.925], [-1.51, 4.221, -10.926], [-3.04, 2.945, -10.761], [-6.071, 2.944, -10.748], [-0.008, 2.944, -10.74], [-9.116, 2.943, -10.683], [-7.602, 0.049, -10.074], [-10.63, 0.049, -10.075], [-4.56, 0.05, -10.048], [-1.517, 0.05, -10.048], [-9.116, 0.06, -9.01], [-6.092, 0.063, -9.008], [-12.139, 0.063, -9.007], [-3.038, 0.067, -8.996], [-3.038, 2.916, -8.845], [-6.087, 2.918, -8.838], [-12.144, 2.918, -8.834], [-9.116, 2.918, -8.801], [-1.522, 2.947, -7.822], [-4.557, 2.947, -7.825], [-7.588, 2.95, -7.791], [-10.642, 2.95, -7.789], [-6.076, 5.764, -7.055], [-9.115, 5.764, -7.054], [-0.001, 5.764, -7.055], [-3.039, 5.761, -7.054], [-1.517, 4.56, -6.96], [-4.561, 4.559, -6.962], [-7.596, 4.565, -6.944], [-10.634, 4.565, -6.943], [-1.517, 1.348, -6.87], [-4.561, 1.348, -6.87], [-10.634, 1.344, -6.861], [-7.596, 1.344, -6.862], [-3.039, 0.163, -5.04], [-0.003, 0.164, -5.036], [-9.115, 0.164, -5.035], [-6.074, 0.164, -5.036], [-3.038, 2.77, -4.931], [0.0, 2.77, -4.931], [-9.115, 2.77, -4.931], [-6.076, 2.77, -4.931], [-1.519, 1.561, -4.864], [-10.634, 1.561, -4.864], [-7.596, 1.561, -4.864], [-4.557, 1.561, -4.864], [-3.038, 4.38, -4.054], [0.0, 4.38, -4.054], [-9.115, 4.38, -4.054], [-6.076, 4.38, -4.054], [-1.519, 4.423, -3.02], [-10.634, 4.423, -3.02], [-7.596, 4.423, -3.02], [-4.557, 4.423, -3.02], [-1.519, 1.426, -2.931], [-10.634, 1.426, -2.931], [-7.596, 1.426, -2.931], [-4.557, 1.426, -2.931], [0.0, 1.469, -1.897], [-9.115, 1.469, -1.897], [-6.076, 1.469, -1.897], [-3.038, 1.469, -1.897], [-1.519, 4.288, -1.087], [-10.634, 4.288, -1.087], [-7.596, 4.288, -1.087], [-4.557, 4.288, -1.087], [0.0, 3.079, -1.02], [-9.115, 3.079, -1.02], [-6.076, 3.079, -1.02], [-3.038, 3.079, -1.02], [0.0, 5.69, -0.913], [-9.115, 5.69, -0.913], [-6.076, 5.69, -0.913], [-3.038, 5.69, -0.913], [-1.519, 4.504, 0.913], [-10.634, 4.504, 0.913], [-7.596, 4.504, 0.913], [-4.557, 4.504, 0.913], [-1.519, 1.308, 1.02], [-10.634, 1.308, 1.02], [-7.596, 1.308, 1.02], [-4.557, 1.308, 1.02], [0.0, 0.099, 1.087], [-9.115, 0.099, 1.087], [-6.076, 0.099, 1.087], [-3.038, 0.099, 1.087], [-1.519, 2.918, 1.897], [-10.634, 2.918, 1.897], [-7.596, 2.918, 1.897], [-4.557, 2.918, 1.897], [0.0, 2.961, 2.931], [-9.115, 2.961, 2.931], [-6.076, 2.961, 2.931], [-3.038, 2.961, 2.931], [0.0, 5.772, 3.02], [-9.115, 5.772, 3.02], [-6.076, 5.772, 3.02], [-3.038, 5.772, 3.02], [-10.634, 0.006, 4.054], [-7.596, 0.006, 4.054], [-4.557, 0.006, 4.054], [-1.519, 0.006, 4.054], [0.0, 2.826, 4.864], [-9.115, 2.826, 4.864], [-6.076, 2.826, 4.864], [-3.038, 2.826, 4.864], [-10.634, 1.616, 4.931], [-7.596, 1.616, 4.931], [-4.557, 1.616, 4.931], [-1.519, 1.616, 4.931], [-10.631, 4.223, 5.037], [-7.596, 4.224, 5.04], [-4.561, 4.223, 5.037], [-1.519, 4.222, 5.036], [-3.039, 3.045, 6.861], [-0.001, 3.045, 6.862], [-9.118, 3.041, 6.87], [-6.074, 3.04, 6.87], [-3.039, 5.631, 6.943], [-0.0, 5.631, 6.944], [-9.118, 5.637, 6.961], [-6.075, 5.637, 6.961], [-7.596, 4.436, 7.054], [-4.559, 4.432, 7.056], [-10.634, 4.432, 7.056], [-1.52, 4.433, 7.055], [-3.047, 1.438, 7.79], [-12.146, 1.438, 7.79], [-9.114, 1.442, 7.823], [-6.079, 1.442, 7.823], [-1.52, 1.47, 8.801], [-10.644, 1.471, 8.836], [-4.549, 1.471, 8.835], [-7.597, 1.472, 8.845], [-7.596, 4.325, 8.997], [-10.65, 4.327, 9.008], [-4.543, 4.327, 9.008], [-1.52, 4.329, 9.01], [-9.118, 4.341, 10.048], [-6.075, 4.34, 10.049], [-0.006, 4.341, 10.075], [-3.034, 4.341, 10.075], [-1.521, 1.446, 10.683], [-10.629, 1.446, 10.745], [-4.565, 1.446, 10.743], [-7.596, 1.445, 10.761], [-6.068, 0.169, 10.928], [-9.124, 0.17, 10.927], [-6.068, 2.717, 10.956], [-9.124, 2.717, 10.954], [-3.02, 0.179, 10.963], [-0.021, 0.179, 10.963], [-3.021, 2.706, 10.984], [-0.021, 2.706, 10.984], [-7.59, 1.384, 13.838], [-4.252, 1.38, 13.893], [-10.934, 1.381, 13.888], [-1.508, 4.285, 15.09], [-5.568, 4.283, 15.335], [-9.6, 4.283, 15.331], [-7.585, 2.779, 16.097], [-7.585, 5.788, 16.092], [-3.507, 5.769, 15.981], [-11.661, 5.768, 15.981], [-11.662, 2.799, 15.982], [-3.506, 2.798, 15.981], [-5.515, 1.379, 17.233], [-9.655, 1.379, 17.234], [-1.507, 1.38, 17.203], [-7.59, 4.283, 18.435], [-11.66, 4.28, 18.349], [-3.519, 4.28, 18.349], [-9.639, 5.734, 19.485], [-1.512, 5.735, 19.482], [-5.541, 5.735, 19.482], [-9.637, 2.831, 19.487], [-1.512, 2.83, 19.487], [-5.543, 2.83, 19.484], [-7.59, 1.374, 20.534], [-11.659, 1.376, 20.62], [-3.519, 1.376, 20.62], [-9.656, 4.286, 21.738], [-1.507, 4.29, 21.765], [-5.515, 4.286, 21.731]]}}, {"contact_face": "(10-11)", "contact_strains_percent": [5.8, -5.1], "area_angstrom2": 52.9, "formula": "Ga48Ir15O72Sn20", "electron_barrier_eV": 0.25, "hole_barrier_eV": 3.94, "interface_energy_J_per_m2": 1.16, "rough_electron_barriers_at_the_semiconductors_upper_and_lower_faces_from_the_field_in_its_middle_eV": [0.33, 0.16], "k_mesh": [4, 4, 1], "largest_force_eV_per_angstrom": 0.107, "relaxation_settled": true, "thickest_mixed_layer_angstrom": 0.0, "contact_atoms": 35, "contact_atoms_over_3.6_angstrom_from_the_semiconductors": 26, "structure_from_the_learned_potential": {"lattice_angstrom": [[3.038, 5.808, 0.0], [-6.077, 5.808, 0.0], [2.98, -0.654, 38.733]], "species": ["Ir", "Ir", "Sn", "Sn", "Ir", "Ir", "Sn", "Sn", "Sn", "Sn", "O", "O", "O", "O", "O", "O", "Ga", "Ga", "Ga", "Ga", "Ga", "Ga", "O", "O", "O", "O", "O", "O", "Ga", "Ga", "Ga", "Ga", "Ga", "Ga", "O", "O", "O", "O", "O", "O", "O", "O", "O", "O", "O", "O", "Ga", "Ga", "Ga", "Ga", "Ga", "Ga", "O", "O", "O", "O", "O", "O", "Ga", "Ga", "Ga", "Ga", "Ga", "Ga", "O", "O", "O", "O", "O", "O", "O", "O", "O", "O", "O", "O", "Ga", "Ga", "Ga", "Ga", "Ga", "Ga", "O", "O", "O", "O", "O", "O", "Ga", "Ga", "Ga", "Ga", "Ga", "Ga", "O", "O", "O", "O", "O", "O", "O", "O", "O", "O", "O", "O", "Ga", "Ga", "Ga", "Ga", "Ga", "Ga", "O", "O", "O", "O", "O", "O", "Ga", "Ga", "Ga", "Ga", "Ga", "O", "Ga", "O", "O", "O", "O", "O", "Ir", "Sn", "Sn", "Sn", "Sn", "Ir", "Ir", "Sn", "Sn", "Ir", "Ir", "Sn", "Sn", "Ir", "Ir", "Sn", "Sn", "Ir", "Ir", "Sn", "Sn", "Ir", "Ir", "Sn", "Sn"], "cartesian_positions_angstrom": [[-1.046, 2.024, -16.389], [-4.083, 4.95, -16.365], [-1.341, 4.727, -16.258], [-4.384, 7.626, -16.195], [0.339, 6.226, -14.852], [-2.707, 9.125, -14.772], [-3.606, 4.514, -13.75], [-1.396, 2.478, -13.765], [-1.904, 6.91, -13.605], [1.146, 4.06, -13.617], [-1.524, 7.45, -11.112], [1.521, 4.233, -11.072], [-1.53, 1.672, -11.021], [-4.553, 7.499, -11.01], [-1.514, 10.009, -10.983], [-1.509, 4.203, -10.952], [-3.04, 8.746, -10.758], [-0.009, 2.917, -10.739], [-3.024, 2.96, -10.734], [1.518, 5.855, -10.091], [-4.555, 5.864, -10.081], [-1.515, 5.845, -10.071], [-0.004, 0.051, -9.059], [0.007, 5.875, -9.052], [-3.036, 5.886, -9.048], [-3.036, 8.723, -8.876], [-3.048, 2.889, -8.859], [0.008, 2.911, -8.858], [-1.519, 2.941, -7.818], [1.526, 2.941, -7.813], [-1.525, 8.753, -7.809], [-3.04, 11.578, -7.055], [-3.038, 5.77, -7.053], [0.002, 5.767, -7.054], [-1.519, 4.57, -7.017], [-4.558, 4.572, -7.01], [1.522, 4.567, -7.006], [1.521, 7.152, -6.9], [-4.555, 7.151, -6.9], [-1.521, 7.153, -6.898], [-3.037, 5.962, -5.071], [0.001, 0.155, -5.071], [-0.0, 5.961, -5.073], [-3.038, 8.578, -4.931], [0.0, 2.77, -4.931], [0.0, 8.578, -4.931], [-1.519, 7.369, -4.864], [-4.557, 7.369, -4.864], [-1.519, 1.561, -4.864], [-3.038, 4.38, -4.054], [-3.038, 10.188, -4.054], [0.0, 4.38, -4.054], [-1.519, 4.423, -3.02], [-4.557, 4.423, -3.02], [1.519, 4.423, -3.02], [-1.519, 7.234, -2.931], [-4.557, 7.234, -2.931], [1.519, 7.234, -2.931], [0.0, 7.276, -1.897], [-3.038, 7.276, -1.897], [0.0, 1.469, -1.897], [-1.519, 4.288, -1.087], [-1.519, 10.096, -1.087], [1.519, 4.288, -1.087], [0.0, 3.079, -1.02], [-3.038, 3.079, -1.02], [-3.038, 8.886, -1.02], [0.0, 5.69, -0.913], [-3.038, 5.69, -0.913], [-3.038, 11.498, -0.913], [-1.519, 4.504, 0.913], [-4.557, 4.504, 0.913], [1.519, 4.504, 0.913], [-1.519, 7.116, 1.02], [-4.557, 7.116, 1.02], [1.519, 7.116, 1.02], [0.0, 5.907, 1.087], [-3.038, 5.907, 1.087], [0.0, 0.099, 1.087], [-1.519, 2.918, 1.897], [-1.519, 8.726, 1.897], [1.519, 2.918, 1.897], [0.0, 2.961, 2.931], [-3.038, 2.961, 2.931], [-3.038, 8.769, 2.931], [0.0, 5.772, 3.02], [-3.038, 5.772, 3.02], [-3.038, 11.58, 3.02], [1.519, 5.814, 4.054], [-1.519, 5.814, 4.054], [-4.557, 5.814, 4.054], [0.0, 2.826, 4.864], [0.0, 8.634, 4.864], [-3.038, 8.634, 4.864], [-4.557, 7.424, 4.931], [-1.519, 1.616, 4.931], [-1.519, 7.424, 4.931], [1.527, 4.234, 5.074], [-1.52, 4.234, 5.074], [-1.526, 10.042, 5.075], [-3.041, 3.056, 6.892], [0.016, 3.038, 6.906], [-3.051, 8.848, 6.918], [0.004, 5.626, 6.994], [-3.051, 5.648, 7.023], [-3.035, 11.447, 7.044], [-1.523, 4.442, 7.042], [-4.562, 4.439, 7.045], [1.522, 4.429, 7.054], [-0.0, 7.256, 7.781], [0.034, 1.459, 7.859], [-3.068, 7.262, 7.867], [1.512, 7.289, 8.844], [-1.508, 7.268, 8.854], [-4.559, 7.302, 8.986], [-1.51, 4.316, 9.018], [-1.519, 10.14, 9.031], [1.506, 4.321, 9.067], [-3.03, 4.294, 10.037], [-3.032, 10.216, 10.057], [-0.02, 4.374, 10.078], [1.481, 7.242, 10.709], [-1.481, 7.24, 10.728], [-2.98, 5.902, 11.018], [-4.553, 7.239, 10.926], [-2.941, 8.568, 10.983], [-0.001, 8.503, 11.002], [-0.032, 0.213, 11.001], [0.005, 5.979, 11.034], [-0.137, 2.783, 11.108], [-3.502, 8.241, 13.176], [0.047, 3.02, 13.469], [-2.941, 5.755, 13.562], [-3.478, 10.736, 13.94], [-0.967, 8.26, 13.922], [-1.968, 3.787, 14.81], [-5.033, 6.778, 14.943], [-0.337, 5.314, 16.314], [-3.329, 8.291, 16.322], [-0.6, 8.006, 16.517], [2.401, 5.178, 16.559], [-4.0, 4.842, 16.693], [-0.958, 1.988, 16.607], [0.8, 3.462, 17.96], [-2.25, 6.387, 17.949], [-0.53, 7.867, 19.301], [2.535, 4.942, 19.303], [-0.891, 1.767, 19.341], [-3.884, 4.707, 19.446], [-1.211, 4.422, 19.551], [-4.267, 7.344, 19.58], [-2.51, 8.832, 20.898], [0.504, 5.917, 20.875], [-0.766, 1.671, 22.101], [-3.773, 4.554, 22.199]]}, "structure_relaxed_in_r2scan": {"lattice_angstrom": [[3.038, 5.808, 0.0], [-6.077, 5.808, 0.0], [2.912, -0.546, 38.716]], "species": ["Ir", "Ir", "Sn", "Sn", "Ir", "Ir", "Sn", "Sn", "Sn", "Sn", "O", "O", "O", "O", "O", "O", "Ga", "Ga", "Ga", "Ga", "Ga", "Ga", "O", "O", "O", "O", "O", "O", "Ga", "Ga", "Ga", "Ga", "Ga", "Ga", "O", "O", "O", "O", "O", "O", "O", "O", "O", "O", "O", "O", "Ga", "Ga", "Ga", "Ga", "Ga", "Ga", "O", "O", "O", "O", "O", "O", "Ga", "Ga", "Ga", "Ga", "Ga", "Ga", "O", "O", "O", "O", "O", "O", "O", "O", "O", "O", "O", "O", "Ga", "Ga", "Ga", "Ga", "Ga", "Ga", "O", "O", "O", "O", "O", "O", "Ga", "Ga", "Ga", "Ga", "Ga", "Ga", "O", "O", "O", "O", "O", "O", "O", "O", "O", "O", "O", "O", "Ga", "Ga", "Ga", "Ga", "Ga", "Ga", "O", "O", "O", "O", "O", "O", "Ga", "Ga", "Ga", "Ga", "Ga", "O", "Ga", "O", "O", "O", "O", "O", "Ir", "Sn", "Sn", "Sn", "Sn", "Ir", "Ir", "Sn", "Sn", "Ir", "Ir", "Sn", "Sn", "Ir", "Ir", "Sn", "Sn", "Ir", "Ir", "Sn", "Sn", "Ir", "Ir", "Sn", "Sn"], "cartesian_positions_angstrom": [[-1.006, 1.998, -16.39], [-4.057, 4.948, -16.37], [-1.342, 4.657, -16.248], [-4.374, 7.597, -16.191], [0.326, 6.206, -14.903], [-2.728, 9.121, -14.782], [-3.65, 4.522, -13.76], [-1.414, 2.439, -13.796], [-1.931, 6.893, -13.694], [1.15, 4.091, -13.615], [-1.52, 7.467, -11.031], [1.539, 4.24, -11.006], [-1.544, 1.672, -10.96], [-4.542, 7.497, -10.956], [-1.522, 10.013, -10.916], [-1.519, 4.212, -10.895], [-3.035, 8.749, -10.745], [-0.01, 2.924, -10.794], [-3.032, 2.961, -10.729], [1.518, 5.858, -10.058], [-4.554, 5.866, -10.058], [-1.518, 5.856, -10.051], [-0.002, 0.058, -9.01], [0.003, 5.873, -9.005], [-3.037, 5.884, -9.002], [-3.035, 8.727, -8.842], [-3.048, 2.903, -8.83], [0.007, 2.919, -8.866], [-1.51, 2.945, -7.832], [1.514, 2.943, -7.825], [-1.524, 8.756, -7.802], [-3.041, 11.572, -7.054], [-3.037, 5.761, -7.052], [0.001, 5.76, -7.053], [-1.518, 4.558, -6.969], [-4.559, 4.565, -6.957], [1.519, 4.558, -6.966], [1.523, 7.156, -6.872], [-4.559, 7.156, -6.869], [-1.521, 7.153, -6.864], [-3.038, 5.969, -5.041], [-0.002, 0.162, -5.041], [0.001, 5.969, -5.043], [-3.038, 8.578, -4.931], [0.0, 2.77, -4.931], [0.0, 8.578, -4.931], [-1.519, 7.369, -4.864], [-4.557, 7.369, -4.864], [-1.519, 1.561, -4.864], [-3.038, 4.38, -4.054], [-3.038, 10.188, -4.054], [0.0, 4.38, -4.054], [-1.519, 4.423, -3.02], [-4.557, 4.423, -3.02], [1.519, 4.423, -3.02], [-1.519, 7.234, -2.931], [-4.557, 7.234, -2.931], [1.519, 7.234, -2.931], [0.0, 7.276, -1.897], [-3.038, 7.276, -1.897], [0.0, 1.469, -1.897], [-1.519, 4.288, -1.087], [-1.519, 10.096, -1.087], [1.519, 4.288, -1.087], [0.0, 3.079, -1.02], [-3.038, 3.079, -1.02], [-3.038, 8.886, -1.02], [0.0, 5.69, -0.913], [-3.038, 5.69, -0.913], [-3.038, 11.498, -0.913], [-1.519, 4.504, 0.913], [-4.557, 4.504, 0.913], [1.519, 4.504, 0.913], [-1.519, 7.116, 1.02], [-4.557, 7.116, 1.02], [1.519, 7.116, 1.02], [0.0, 5.907, 1.087], [-3.038, 5.907, 1.087], [0.0, 0.099, 1.087], [-1.519, 2.918, 1.897], [-1.519, 8.726, 1.897], [1.519, 2.918, 1.897], [0.0, 2.961, 2.931], [-3.038, 2.961, 2.931], [-3.038, 8.769, 2.931], [0.0, 5.772, 3.02], [-3.038, 5.772, 3.02], [-3.038, 11.58, 3.02], [1.519, 5.814, 4.054], [-1.519, 5.814, 4.054], [-4.557, 5.814, 4.054], [0.0, 2.826, 4.864], [0.0, 8.634, 4.864], [-3.038, 8.634, 4.864], [-4.557, 7.424, 4.931], [-1.519, 1.616, 4.931], [-1.519, 7.424, 4.931], [1.53, 4.226, 5.038], [-1.517, 4.226, 5.039], [-1.522, 10.034, 5.04], [-3.036, 3.053, 6.855], [0.024, 3.034, 6.87], [-3.046, 8.845, 6.882], [0.014, 5.634, 6.932], [-3.042, 5.661, 6.972], [-3.025, 11.455, 6.984], [-1.514, 4.45, 7.039], [-4.552, 4.445, 7.044], [1.53, 4.432, 7.057], [0.004, 7.25, 7.776], [0.052, 1.451, 7.859], [-3.065, 7.261, 7.88], [1.522, 7.281, 8.806], [-1.499, 7.257, 8.829], [-4.552, 7.298, 8.975], [-1.495, 4.319, 8.969], [-1.503, 10.153, 8.983], [1.517, 4.322, 9.02], [-3.016, 4.305, 10.012], [-3.017, 10.194, 10.038], [-0.008, 4.353, 10.059], [1.492, 7.23, 10.686], [-1.47, 7.242, 10.731], [-2.958, 5.893, 10.993], [-4.536, 7.249, 10.988], [-2.909, 8.561, 10.929], [0.02, 8.503, 10.93], [-0.029, 0.197, 10.955], [0.018, 5.973, 10.962], [-0.138, 2.774, 11.075], [-3.527, 8.224, 13.261], [0.002, 2.922, 13.512], [-3.014, 5.705, 13.579], [-3.576, 10.751, 13.905], [-0.906, 8.113, 13.915], [-1.986, 3.775, 14.873], [-5.09, 6.693, 14.965], [-0.359, 5.332, 16.268], [-3.327, 8.279, 16.199], [-0.604, 7.986, 16.546], [2.358, 5.112, 16.551], [-4.016, 4.829, 16.684], [-0.957, 1.935, 16.643], [0.813, 3.451, 17.925], [-2.282, 6.413, 17.911], [-0.594, 7.902, 19.303], [2.496, 5.018, 19.276], [-0.939, 1.837, 19.366], [-3.915, 4.739, 19.405], [-1.212, 4.476, 19.521], [-4.28, 7.37, 19.576], [-2.556, 8.934, 20.896], [0.47, 5.98, 20.896], [-0.808, 1.782, 22.076], [-3.806, 4.663, 22.158]]}}, {"contact_face": "(10-11)", "contact_strains_percent": [5.8, -5.1], "area_angstrom2": 52.9, "formula": "Ga44Ir16O66Sn22", "electron_barrier_eV": 0.77, "hole_barrier_eV": 3.42, "interface_energy_J_per_m2": 1.13, "rough_electron_barriers_at_the_semiconductors_upper_and_lower_faces_from_the_field_in_its_middle_eV": [1.51, 0.03], "k_mesh": [4, 4, 1], "largest_force_eV_per_angstrom": 0.097, "relaxation_settled": true, "thickest_mixed_layer_angstrom": 0.0, "contact_atoms": 38, "contact_atoms_over_3.6_angstrom_from_the_semiconductors": 28, "structure_from_the_learned_potential": {"lattice_angstrom": [[3.038, 5.808, 0.0], [-6.077, 5.808, 0.0], [-0.041, -2.715, 37.727]], "species": ["Ir", "Ir", "Sn", "Sn", "Ir", "Ir", "Sn", "Sn", "Sn", "Sn", "O", "O", "O", "O", "O", "O", "Ga", "Ga", "Ga", "Ga", "Ga", "Ga", "O", "O", "O", "O", "O", "O", "Ga", "Ga", "Ga", "Ga", "Ga", "Ga", "O", "O", "O", "O", "O", "O", "O", "O", "O", "O", "O", "O", "Ga", "Ga", "Ga", "Ga", "Ga", "Ga", "O", "O", "O", "O", "O", "O", "Ga", "Ga", "Ga", "Ga", "Ga", "Ga", "O", "O", "O", "O", "O", "O", "O", "O", "O", "O", "O", "O", "Ga", "Ga", "Ga", "Ga", "Ga", "Ga", "O", "O", "O", "O", "O", "O", "Ga", "Ga", "Ga", "Ga", "Ga", "Ga", "O", "O", "O", "O", "O", "O", "O", "O", "O", "O", "O", "O", "Ga", "Ga", "Ga", "Ga", "Ga", "Ga", "O", "O", "O", "O", "O", "O", "Ga", "Ga", "Sn", "Sn", "Ir", "Sn", "Ir", "Sn", "Sn", "Sn", "Ir", "Ir", "Sn", "Sn", "Ir", "Ir", "Sn", "Sn", "Ir", "Ir", "Sn", "Sn", "Ir", "Ir", "Sn", "Sn", "Ir", "Ir", "Sn", "Sn"], "cartesian_positions_angstrom": [[1.054, 3.832, -16.426], [-1.988, 6.72, -16.38], [-4.728, 6.945, -16.271], [-1.688, 4.052, -16.208], [2.71, 5.442, -14.867], [-0.323, 8.357, -14.789], [-2.471, 7.175, -13.765], [1.383, 3.383, -13.805], [-4.157, 4.774, -13.628], [-1.15, 1.793, -13.625], [-1.517, 1.651, -11.098], [-1.514, 10.047, -11.087], [-1.524, 7.49, -11.011], [-4.566, 7.49, -10.984], [1.532, 4.212, -10.992], [-1.521, 4.191, -10.986], [-3.039, 2.942, -10.757], [0.012, 2.965, -10.736], [-3.052, 8.732, -10.731], [1.525, 5.849, -10.087], [-1.518, 5.84, -10.082], [-4.557, 5.858, -10.078], [0.007, 5.879, -9.059], [0.0, 0.052, -9.052], [-3.038, 5.855, -9.051], [-3.04, 2.907, -8.875], [-3.029, 8.733, -8.855], [-0.006, 2.901, -8.856], [1.519, 2.942, -7.814], [-1.524, 2.944, -7.812], [-1.512, 8.749, -7.808], [0.002, 5.767, -7.056], [-3.038, 5.767, -7.054], [-3.038, 11.572, -7.054], [1.518, 4.567, -7.008], [-1.519, 4.57, -7.011], [-4.554, 4.566, -7.002], [-4.555, 7.15, -6.902], [-1.516, 7.149, -6.9], [1.517, 7.151, -6.9], [-3.037, 5.963, -5.072], [0.0, 0.154, -5.074], [0.0, 5.962, -5.073], [-3.038, 8.578, -4.931], [0.0, 2.77, -4.931], [0.0, 8.578, -4.931], [-1.519, 7.369, -4.864], [-4.557, 7.369, -4.864], [-1.519, 1.561, -4.864], [-3.038, 4.38, -4.054], [-3.038, 10.188, -4.054], [0.0, 4.38, -4.054], [-1.519, 4.423, -3.02], [-4.557, 4.423, -3.02], [1.519, 4.423, -3.02], [-1.519, 7.234, -2.931], [-4.557, 7.234, -2.931], [1.519, 7.234, -2.931], [0.0, 7.276, -1.897], [-3.038, 7.276, -1.897], [0.0, 1.469, -1.897], [-1.519, 4.288, -1.087], [-1.519, 10.096, -1.087], [1.519, 4.288, -1.087], [0.0, 3.079, -1.02], [-3.038, 3.079, -1.02], [-3.038, 8.886, -1.02], [0.0, 5.69, -0.913], [-3.038, 5.69, -0.913], [-3.038, 11.498, -0.913], [-1.519, 4.504, 0.913], [-4.557, 4.504, 0.913], [1.519, 4.504, 0.913], [-1.519, 7.116, 1.02], [-4.557, 7.116, 1.02], [1.519, 7.116, 1.02], [0.0, 5.907, 1.087], [-3.038, 5.907, 1.087], [0.0, 0.099, 1.087], [-1.519, 2.918, 1.897], [-1.519, 8.726, 1.897], [1.519, 2.918, 1.897], [0.0, 2.961, 2.931], [-3.038, 2.961, 2.931], [-3.038, 8.769, 2.931], [0.0, 5.772, 3.02], [-3.038, 5.772, 3.02], [-3.038, 11.58, 3.02], [1.519, 5.814, 4.054], [-1.519, 5.814, 4.054], [-4.557, 5.814, 4.054], [0.0, 2.826, 4.864], [0.0, 8.634, 4.864], [-3.038, 8.634, 4.864], [-4.557, 7.424, 4.931], [-1.519, 1.616, 4.931], [-1.519, 7.424, 4.931], [1.526, 4.227, 5.052], [-1.52, 4.231, 5.053], [-1.55, 10.04, 5.069], [-3.072, 3.06, 6.834], [0.02, 3.055, 6.893], [-3.082, 8.815, 6.938], [0.028, 5.624, 6.928], [-3.032, 11.506, 6.954], [-3.037, 5.676, 6.97], [-1.509, 4.462, 7.023], [1.585, 4.438, 7.046], [-4.542, 4.449, 7.072], [-0.157, 7.237, 7.698], [-0.217, 1.502, 7.875], [-3.268, 7.226, 7.942], [-1.633, 7.283, 8.852], [1.237, 7.498, 8.878], [-4.822, 7.052, 8.99], [-1.32, 4.328, 8.954], [1.927, 4.557, 9.021], [-4.262, 4.246, 9.032], [-2.695, 3.448, 9.832], [-2.5, 11.079, 9.947], [0.335, 4.524, 10.22], [-1.213, 6.917, 10.85], [-2.863, 2.853, 12.236], [-0.111, 2.612, 12.284], [-5.709, 5.785, 12.334], [-3.048, 5.504, 12.453], [-2.475, 9.079, 12.89], [0.85, 6.053, 12.976], [-4.22, 7.425, 13.932], [-1.087, 4.432, 13.983], [-2.881, 2.899, 15.185], [-5.898, 5.832, 15.28], [-2.542, 8.968, 15.569], [0.451, 6.051, 15.595], [-2.235, 6.345, 15.594], [0.864, 3.43, 15.688], [-0.915, 1.928, 16.91], [-3.915, 4.807, 16.921], [-2.636, 9.161, 18.291], [0.432, 6.239, 18.309], [0.75, 3.578, 18.444], [-2.263, 6.522, 18.355], [-4.976, 6.739, 18.51], [-1.92, 3.88, 18.529], [-0.602, 8.197, 19.852], [2.411, 5.27, 19.893], [0.637, 3.738, 21.19], [-2.365, 6.634, 21.088]]}, "structure_relaxed_in_r2scan": {"lattice_angstrom": [[3.038, 5.808, 0.0], [-6.077, 5.808, 0.0], [-0.006, -2.875, 37.712]], "species": ["Ir", "Ir", "Sn", "Sn", "Ir", "Ir", "Sn", "Sn", "Sn", "Sn", "O", "O", "O", "O", "O", "O", "Ga", "Ga", "Ga", "Ga", "Ga", "Ga", "O", "O", "O", "O", "O", "O", "Ga", "Ga", "Ga", "Ga", "Ga", "Ga", "O", "O", "O", "O", "O", "O", "O", "O", "O", "O", "O", "O", "Ga", "Ga", "Ga", "Ga", "Ga", "Ga", "O", "O", "O", "O", "O", "O", "Ga", "Ga", "Ga", "Ga", "Ga", "Ga", "O", "O", "O", "O", "O", "O", "O", "O", "O", "O", "O", "O", "Ga", "Ga", "Ga", "Ga", "Ga", "Ga", "O", "O", "O", "O", "O", "O", "Ga", "Ga", "Ga", "Ga", "Ga", "Ga", "O", "O", "O", "O", "O", "O", "O", "O", "O", "O", "O", "O", "Ga", "Ga", "Ga", "Ga", "Ga", "Ga", "O", "O", "O", "O", "O", "O", "Ga", "Ga", "Sn", "Sn", "Ir", "Sn", "Ir", "Sn", "Sn", "Sn", "Ir", "Ir", "Sn", "Sn", "Ir", "Ir", "Sn", "Sn", "Ir", "Ir", "Sn", "Sn", "Ir", "Ir", "Sn", "Sn", "Ir", "Ir", "Sn", "Sn"], "cartesian_positions_angstrom": [[1.01, 3.854, -16.376], [-2.001, 6.774, -16.367], [-4.722, 7.015, -16.223], [-1.715, 4.126, -16.165], [2.692, 5.492, -14.894], [-0.304, 8.372, -14.763], [-2.422, 7.123, -13.754], [1.467, 3.409, -13.784], [-4.193, 4.764, -13.649], [-1.123, 1.826, -13.615], [-1.535, 1.639, -11.04], [-1.518, 10.029, -11.015], [-1.514, 7.483, -10.945], [-4.56, 7.474, -10.919], [1.542, 4.21, -10.935], [-1.532, 4.188, -10.934], [-3.039, 2.932, -10.743], [0.013, 2.955, -10.786], [-3.048, 8.721, -10.733], [1.522, 5.843, -10.058], [-1.522, 5.832, -10.059], [-4.559, 5.843, -10.049], [0.002, 5.868, -9.014], [-0.003, 0.049, -9.006], [-3.04, 5.846, -9.005], [-3.04, 2.909, -8.844], [-3.028, 8.729, -8.834], [-0.008, 2.906, -8.864], [1.511, 2.939, -7.831], [-1.515, 2.944, -7.821], [-1.515, 8.748, -7.803], [0.002, 5.757, -7.053], [-3.038, 5.757, -7.049], [-3.04, 11.563, -7.05], [1.515, 4.552, -6.971], [-1.517, 4.556, -6.966], [-4.556, 4.556, -6.959], [-4.559, 7.152, -6.875], [-1.518, 7.147, -6.869], [1.519, 7.152, -6.874], [-3.039, 5.968, -5.046], [-0.001, 0.16, -5.047], [0.001, 5.968, -5.046], [-3.038, 8.578, -4.931], [0.0, 2.77, -4.931], [0.0, 8.578, -4.931], [-1.519, 7.369, -4.864], [-4.557, 7.369, -4.864], [-1.519, 1.561, -4.864], [-3.038, 4.38, -4.054], [-3.038, 10.188, -4.054], [0.0, 4.38, -4.054], [-1.519, 4.423, -3.02], [-4.557, 4.423, -3.02], [1.519, 4.423, -3.02], [-1.519, 7.234, -2.931], [-4.557, 7.234, -2.931], [1.519, 7.234, -2.931], [0.0, 7.276, -1.897], [-3.038, 7.276, -1.897], [0.0, 1.469, -1.897], [-1.519, 4.288, -1.087], [-1.519, 10.096, -1.087], [1.519, 4.288, -1.087], [0.0, 3.079, -1.02], [-3.038, 3.079, -1.02], [-3.038, 8.886, -1.02], [0.0, 5.69, -0.913], [-3.038, 5.69, -0.913], [-3.038, 11.498, -0.913], [-1.519, 4.504, 0.913], [-4.557, 4.504, 0.913], [1.519, 4.504, 0.913], [-1.519, 7.116, 1.02], [-4.557, 7.116, 1.02], [1.519, 7.116, 1.02], [0.0, 5.907, 1.087], [-3.038, 5.907, 1.087], [0.0, 0.099, 1.087], [-1.519, 2.918, 1.897], [-1.519, 8.726, 1.897], [1.519, 2.918, 1.897], [0.0, 2.961, 2.931], [-3.038, 2.961, 2.931], [-3.038, 8.769, 2.931], [0.0, 5.772, 3.02], [-3.038, 5.772, 3.02], [-3.038, 11.58, 3.02], [1.519, 5.814, 4.054], [-1.519, 5.814, 4.054], [-4.557, 5.814, 4.054], [0.0, 2.826, 4.864], [0.0, 8.634, 4.864], [-3.038, 8.634, 4.864], [-4.557, 7.424, 4.931], [-1.519, 1.616, 4.931], [-1.519, 7.424, 4.931], [1.525, 4.22, 5.019], [-1.52, 4.223, 5.021], [-1.544, 10.033, 5.033], [-3.07, 3.066, 6.81], [0.019, 3.058, 6.866], [-3.079, 8.825, 6.899], [0.027, 5.633, 6.889], [-3.027, 11.51, 6.907], [-3.033, 5.679, 6.931], [-1.506, 4.466, 7.022], [1.586, 4.45, 7.042], [-4.539, 4.46, 7.072], [-0.152, 7.242, 7.686], [-0.212, 1.497, 7.857], [-3.256, 7.231, 7.916], [-1.632, 7.304, 8.816], [1.25, 7.489, 8.844], [-4.808, 7.061, 8.95], [-1.327, 4.334, 8.933], [1.929, 4.565, 8.989], [-4.266, 4.268, 9.012], [-2.701, 3.476, 9.847], [-2.495, 11.098, 9.961], [0.346, 4.519, 10.223], [-1.2, 6.89, 10.842], [-2.89, 2.872, 12.24], [-0.14, 2.617, 12.293], [-5.745, 5.795, 12.361], [-3.071, 5.539, 12.449], [-2.472, 9.101, 12.932], [0.808, 6.104, 13.034], [-4.244, 7.46, 13.903], [-1.108, 4.46, 13.966], [-2.889, 2.895, 15.168], [-5.899, 5.819, 15.27], [-2.56, 8.962, 15.625], [0.449, 6.077, 15.661], [-2.292, 6.317, 15.596], [0.8, 3.421, 15.679], [-0.944, 1.887, 16.946], [-3.95, 4.761, 16.942], [-2.634, 9.082, 18.314], [0.452, 6.158, 18.35], [0.76, 3.518, 18.419], [-2.256, 6.457, 18.367], [-4.985, 6.678, 18.549], [-1.931, 3.835, 18.558], [-0.594, 8.102, 19.877], [2.419, 5.162, 19.946], [0.644, 3.587, 21.164], [-2.356, 6.514, 21.077]]}}], "notes_on_the_results": {"notes": ["at electron barriers under 0.31 eV the Fermi level is inside r²SCAN's own conduction band, whose electrons may hold the barrier up", "the search could add or remove atoms at the chemical potentials given, as if from a reservoir, and the interface energy includes what that gained; had the two crystals been their only source, with pure elements left over, the same cells would give 1.46 J/m², or less if those elements reacted in turn", "the valence edge is the highest level on the k-mesh, without spin–orbit coupling, so the gap and the hole barrier may be a little over this method's converged values"]}, "run_times": ["structure search with the learned potential PET-MAD, 3 runs (148 to 202 atoms): 768 to 993 s each on 16 vCPUs (AMD EPYC).", "r²SCAN relaxation, 3 runs (148 to 202 atoms): 167 to 608 s each on 16 vCPUs (AMD EPYC, Intel Xeon).", "r²SCAN single point (202 atoms): 891 s on 16 vCPUs (AMD EPYC).", "r²SCAN single point, 2 runs (148 to 155 atoms): 135 to 241 s each on 16 vCPUs (AMD EPYC)."]}